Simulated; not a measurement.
{"formula": "ScNbSi2", "space_group": "P2/c", "property": "plasma frequency and Fermi velocity", "method": {"name": "r²SCAN", "program": "The DFT code and BoltzTraP2 26.3.1", "known_error": "In our tests on 28 metals, its plasma frequencies missed the measured ones by 13% in the median and were mostly too high, most of all in the magnets Fe and FeSn, at 1.7 and 2.6 times the measured."}, "notes": ["BoltzTraP2 interpolated the bands from 584 irreducible k-points. The sums over the Fermi surface are at 300 K, without spin–orbit coupling. The plasma frequency is Drude's, unscreened. All electrons are taken to have one mean free path λ, which isn't calculated. Correlations that make electrons heavier are left out."], "structure": {"cell": {"a": 5.193, "b": 5.201, "c": 10.028, "beta": 105.22}, "sites": [["Sc", "4g", 0.1995, 0.1252, 0.146], ["Nb", "4g", 0.3003, 0.3709, 0.8583], ["Si", "4g", 0.1679, 0.3757, 0.583], ["Si", "4g", 0.3365, 0.1312, 0.4241]], "relaxed_in": "r²SCAN", "starting_structure": "a calculated one from the Alexandria database"}, "values": {"plasma_frequency_eV": 2.4, "rms_fermi_velocity_1e5_m_per_s": 3.09, "resistivity_times_mean_free_path_1e-16_ohm_m2": 30.1, "lowest_plasma_frequency_eV": 2.15, "highest_plasma_frequency_eV": 2.74, "resistivity_times_mean_free_path_along_best_axis_1e-16_ohm_m2": 28.8, "resistivity_times_mean_free_path_along_worst_axis_1e-16_ohm_m2": 32.6}, "ground_state": {"method": "r²SCAN", "program": "dft", "energy_above_hull_meV_per_atom": 68, "magnetic_order": "none"}, "notes_on_the_results": {"notes": ["The plasma frequency is 2.74 eV along b, 2.26 at 10° from [10−1] and 2.15 at 26° from [101], with a root mean square of 2.40. On their own k-mesh, these sums have 0.38 states per eV and atom at the Fermi level.", "The resistivity times λ is 28.8 × 10⁻¹⁶ Ω m² at 8° from [10−1], 29.2 along b and 32.6 at 28° from [101], with a harmonic mean of 30.1."]}, "run_times": {"this_property": ["r²SCAN single point with band energies, 5 runs (16 atoms, 196 k-points): from 14 s (bands at 84 k-points) to 31 s (bands at 584 k-points) on 16 vCPUs (AMD EPYC), summing to 2.0 min.", "BoltzTraP2, band interpolation and Boltzmann transport, 3 runs (16 atoms, 7 bands): from 2 s (84 irreducible k-points) to 5 s (584 irreducible k-points) on 4 vCPUs, summing to 10 s.", "Together these used 33 vCPU-minutes."]}}